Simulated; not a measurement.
{"material": "amorphous SiO₂/largely crystalline HfO₂ with an oxide layer of 50% Mg and 50% Rb", "family": "dipole layers between amorphous silica and largely crystalline hafnia", "design": {"dopant": "Rb", "codopant": "Mg", "share": 50}, "added_cations_1e14_per_cm2": {"Mg": 3.63, "Rb": 3.63}, "method": "Learned potentials made this structure. NEP89 quenched the two films, and PET-MAD relaxed them, and then, with every mass set to 25 u, melted the middle of the stack at 5000 K, held it at 3200 K for 4.5 ps, cooled it to 1400 K in 9 ps and then to 100 K, and relaxed it. r²SCAN at 500 eV (PAW, Γ point, dipole correction) then relaxed it for up to 12 steps, towards 0.12 eV/Å. Atoms tagged 0 stayed where the potentials put them, and those tagged 2 moved as one body. The undoped stacks' and crystalline oxides' values were calculated beforehand in the DFT code, with the same PAW files. A threshold shift is the vacuum step of a blank, which is the same stack with a layer of HfO₂, less this stack's.", "check_against_measurements": "This method missed its check: for six elements, differences between mean shifts were 0.32 V off, where 0.25 was allowed and predicting no change gives 0.44. That supports a large change's direction, and not its size. The other quantities are unchecked. No measured shift was compared for Rb.", "limits": "There is no silicon channel, gate metal or fixed charge, and the layer was put at the interface by hand. The potentials have no explicit long-range electrostatics. PET-MAD's energies favour large dipoles more than r²SCAN's do, so it probably exaggerates differences between layers. The slab's free faces can set its gap. The melt's height is fixed by an assumed volume for each oxide, which the added thickness mostly repeats.", "note": "This is one small glass. Its step scatters from glass to glass by 0.6 to 1.2 V, depending on the layer, so only the mean of many is a prediction. A state's shares are as the DFT code divides it among the atoms, and another division would give other shares.", "zero_of_the_shifts": "The blank only adds HfO₂ to HfO₂, which should shift nothing, yet its vacuum step lies 0.26 ± 0.05 V from that of the stack with no layer, for an unknown cause. So the zero of these shifts is unsure by about that much, and those from the blank were mostly more negative than the measured ones.", "threshold_shift_of_all_cells_V": {"mean": -1.329, "standard_error": 0.092, "cells": 126, "mean_from_the_stack_with_no_layer": -1.071}, "r2SCAN": {"vacuum_step_hafnia_less_silica_eV": -2.054, "slab_gap_eV": 3.439, "highest_filled_state_shares": {"O": 0.94, "Si": 0.05, "Hf": 0.0, "Rb": 0.01, "Mg": 0.0}, "lowest_empty_state_shares": {"O": 0.38, "Si": 0.0, "Hf": 0.62, "Rb": 0.0, "Mg": 0.0}, "threshold_shift_V": 0.374, "largest_force_left_eV_per_angstrom": 0.108, "dopants": {"Mg": {"effective_coordination_number": 3.89, "oxygen_bond_angstrom": 2.016, "share_of_its_oxygens_on_Si": 0.6, "share_of_its_oxygens_on_Hf": 0.67}, "Rb": {"effective_coordination_number": 6.66, "oxygen_bond_angstrom": 3.088, "share_of_its_oxygens_on_Si": 0.74, "share_of_its_oxygens_on_Hf": 0.44}}, "Si_O_Si_bridges": 39, "oxygens_on_one_Si": 18, "O_O_bonds": 0}, "structure_from_the_learned_potentials": {"cell_angstrom": [10.5, 10.5, 29.0], "elements": "O O Si O O Si O Si Si O O O Si O O O O O O O O O O Si O O O O O Si Si O Si Si O O O O Si O O O O Si Si O Si Si Si O O Si Si O Si O O O Si O O O Si O Si O O Si O O O Si O O Hf O O O Hf O Hf O O O O O O Hf O O Hf O O O O O Hf O Hf O Hf O Hf O Hf Hf O Hf Hf Hf O Hf O O Hf O O Hf O Hf O Hf O O O O O O O O Hf Hf O Hf O O O O Hf O Hf O O O Rb O Rb Mg Mg Rb O O O O Mg Mg O Rb", "tags": "10111001000001111011110001100110010111100010001010000010110100100001101012122121121112211211112112221122221222212121212211221221111211122221121211111111111111", "positions_angstrom": [[7.745, 8.806, 11.505], [4.267, 9.809, 8.821], [1.871, 2.701, 10.538], [4.951, 2.5, 13.736], [1.579, 3.959, 16.247], [1.011, 0.326, 6.773], [6.202, 9.382, 6.9], [9.449, 6.231, 17.833], [4.406, 6.244, 7.242], [1.91, 1.123, 5.672], [3.037, 5.492, 7.633], [6.726, 3.792, 5.213], [10.164, 8.204, 6.661], [1.236, 6.714, 9.909], [9.246, 4.899, 16.943], [2.19, 1.444, 16.434], [8.282, 1.699, 11.821], [7.624, 4.59, 7.631], [2.151, 9.24, 10.43], [7.029, 8.91, 14.166], [2.597, 1.257, 10.09], [8.704, 4.145, 11.038], [8.337, 10.475, 7.891], [10.288, 6.881, 9.202], [7.386, 8.302, 8.939], [1.868, 3.819, 9.354], [0.254, 2.432, 10.879], [5.408, 3.419, 7.494], [9.9, 5.67, 8.196], [4.193, 7.316, 12.57], [6.583, 9.072, 12.625], [10.489, 1.35, 7.479], [3.357, 1.663, 6.199], [1.917, 7.706, 11.023], [8.288, 2.269, 6.559], [1.202, 7.671, 12.424], [3.467, 7.148, 11.155], [5.717, 7.686, 12.324], [7.767, 7.641, 10.372], [9.252, 4.658, 5.709], [2.946, 2.609, 7.48], [0.332, 9.541, 6.048], [5.792, 10.464, 12.519], [2.288, 4.052, 7.808], [7.985, 3.82, 6.24], [8.599, 2.178, 9.195], [9.096, 2.533, 10.743], [4.647, 9.438, 7.28], [2.758, 10.29, 9.36], [0.233, 6.815, 6.026], [1.908, 10.267, 7.998], [6.268, 4.406, 8.484], [8.918, 1.454, 7.797], [4.84, 5.424, 5.876], [2.883, 4.493, 17.087], [10.433, 8.205, 8.275], [3.729, 8.464, 13.664], [6.358, 3.818, 9.95], [7.622, 9.087, 7.554], [9.302, 7.154, 10.41], [4.16, 0.255, 6.426], [5.475, 5.844, 8.451], [0.923, 2.457, 16.453], [4.175, 7.852, 7.032], [10.364, 5.351, 6.664], [8.543, 8.26, 6.501], [1.026, 4.237, 6.807], [7.14, 4.664, 11.128], [7.038, 6.225, 10.685], [4.233, 2.712, 5.282], [3.87, 5.943, 13.481], [5.255, 3.833, 5.898], [0.509, 6.483, 18.254], [6.694, 0.703, 23.727], [1.44, 2.572, 19.655], [6.698, 4.203, 23.737], [1.443, 0.701, 23.728], [2.52, 9.176, 17.662], [2.739, 9.444, 23.359], [8.024, 1.561, 18.423], [6.675, 5.694, 19.508], [9.465, 2.451, 21.968], [5.676, 0.698, 20.196], [5.026, 1.981, 17.856], [4.705, 0.492, 15.702], [9.136, 7.703, 23.78], [6.743, 5.95, 21.775], [5.257, 2.464, 15.666], [4.498, 7.955, 16.049], [6.739, 9.453, 21.77], [0.514, 8.361, 17.114], [10.217, 10.163, 16.887], [5.633, 7.609, 20.086], [2.768, 0.823, 19.309], [6.744, 2.459, 21.773], [2.943, 6.139, 16.984], [3.028, 7.096, 15.066], [1.491, 5.947, 21.775], [2.741, 2.447, 23.361], [6.695, 7.704, 23.729], [6.423, 9.427, 19.679], [4.175, 4.027, 16.241], [7.991, 9.45, 23.354], [4.211, 9.446, 21.968], [0.077, 0.701, 22.254], [7.992, 2.449, 23.358], [0.24, 0.902, 20.166], [7.992, 5.95, 23.361], [2.74, 5.945, 23.363], [0.076, 7.7, 22.255], [3.885, 7.697, 23.786], [3.662, 0.432, 17.455], [3.889, 4.195, 23.787], [10.058, 2.394, 15.616], [5.326, 7.697, 22.258], [8.182, 9.393, 19.009], [4.214, 5.947, 21.975], [8.616, 3.049, 17.039], [1.443, 7.697, 23.731], [0.08, 4.2, 22.258], [5.436, 4.15, 20.169], [2.108, 9.398, 19.749], [9.136, 0.697, 23.779], [9.463, 9.451, 21.962], [7.155, 2.901, 15.754], [3.884, 0.692, 23.781], [1.494, 2.457, 21.774], [0.326, 8.986, 19.196], [0.448, 4.172, 20.194], [5.024, 9.449, 18.217], [4.241, 7.546, 18.082], [5.33, 4.199, 22.262], [1.312, 7.898, 15.357], [6.262, 2.484, 19.351], [0.223, 2.332, 17.989], [4.216, 2.45, 21.974], [1.49, 9.448, 21.772], [9.139, 4.198, 23.781], [5.325, 0.697, 22.256], [9.231, 7.483, 16.806], [9.566, 0.216, 18.636], [1.447, 4.2, 23.736], [5.661, 6.216, 17.924], [9.464, 5.95, 21.971], [2.957, 0.584, 12.974], [2.639, 4.064, 18.652], [7.038, 6.236, 15.258], [6.494, 1.83, 12.575], [5.254, 9.354, 14.865], [0.348, 5.024, 12.789], [2.862, 7.521, 19.652], [6.323, 4.254, 12.429], [2.663, 3.276, 11.813], [7.366, 3.97, 18.535], [1.653, 5.76, 19.687], [4.302, 4.04, 12.693], [8.488, 6.346, 19.126], [9.844, 9.463, 13.627]]}, "structure_after_r2SCAN": {"cell_angstrom": [10.5, 10.5, 29.0], "elements": "O O Si O O Si O Si Si O O O Si O O O O O O O O O O Si O O O O O Si Si O Si Si O O O O Si O O O O Si Si O Si Si Si O O Si Si O Si O O O Si O O O Si O Si O O Si O O O Si O O Hf O O O Hf O Hf O O O O O O Hf O O Hf O O O O O Hf O Hf O Hf O Hf O Hf Hf O Hf Hf Hf O Hf O O Hf O O Hf O Hf O Hf O O O O O O O O Hf Hf O Hf O O O O Hf O Hf O O O Rb O Rb Mg Mg Rb O O O O Mg Mg O Rb", "tags": "10111001000001111011110001100110010111100010001010000010110100100001101012122121121112211211112112221122221222212121212211221221111211122221121211111111111111", "positions_angstrom": [[7.65, 8.653, 11.563], [4.267, 9.809, 8.821], [1.864, 2.672, 10.539], [4.979, 2.289, 13.831], [1.52, 3.494, 16.464], [1.011, 0.326, 6.773], [6.202, 9.382, 6.9], [9.419, 5.755, 18.014], [4.406, 6.244, 7.242], [1.91, 1.123, 5.672], [3.037, 5.492, 7.633], [6.726, 3.792, 5.213], [10.164, 8.204, 6.661], [1.202, 6.738, 9.97], [9.213, 4.42, 17.126], [2.16, 0.976, 16.602], [8.282, 1.628, 11.822], [7.624, 4.59, 7.631], [2.22, 9.236, 10.414], [6.97, 8.67, 14.236], [2.598, 1.25, 10.077], [8.658, 4.091, 11.069], [8.337, 10.475, 7.891], [10.288, 6.881, 9.202], [7.386, 8.302, 8.939], [1.878, 3.809, 9.364], [0.242, 2.422, 10.871], [5.408, 3.419, 7.494], [9.9, 5.67, 8.196], [4.08, 7.124, 12.74], [6.504, 8.883, 12.7], [10.489, 1.35, 7.479], [3.357, 1.663, 6.199], [1.812, 7.794, 11.08], [8.288, 2.269, 6.559], [0.966, 7.964, 12.387], [3.257, 7.056, 11.383], [5.577, 7.536, 12.403], [7.725, 7.577, 10.358], [9.252, 4.658, 5.709], [2.946, 2.609, 7.48], [0.332, 9.541, 6.048], [5.776, 10.304, 12.567], [2.288, 4.052, 7.808], [7.985, 3.82, 6.24], [8.599, 2.178, 9.195], [9.082, 2.494, 10.75], [4.647, 9.438, 7.28], [2.771, 10.297, 9.344], [0.233, 6.815, 6.026], [1.908, 10.267, 7.998], [6.268, 4.406, 8.484], [8.918, 1.454, 7.797], [4.84, 5.424, 5.876], [2.836, 4.036, 17.272], [10.433, 8.205, 8.275], [3.644, 8.156, 13.943], [6.329, 3.781, 9.937], [7.622, 9.087, 7.554], [9.258, 7.097, 10.383], [4.16, 0.255, 6.426], [5.475, 5.844, 8.451], [0.889, 1.98, 16.642], [4.175, 7.852, 7.032], [10.364, 5.351, 6.664], [8.543, 8.26, 6.501], [1.026, 4.237, 6.807], [7.089, 4.597, 11.142], [6.995, 6.164, 10.701], [4.233, 2.712, 5.282], [3.828, 5.681, 13.577], [5.255, 3.833, 5.898], [0.479, 6.002, 18.432], [6.69, 0.194, 23.912], [1.431, 2.073, 19.837], [6.693, 3.694, 23.921], [1.439, 0.192, 23.912], [2.513, 8.702, 17.823], [2.734, 8.934, 23.543], [8.019, 1.095, 18.583], [6.642, 5.191, 19.68], [9.46, 1.942, 22.152], [5.668, 0.21, 20.379], [5.005, 1.529, 18.004], [4.666, 0.102, 15.827], [9.132, 7.194, 23.964], [6.738, 5.44, 21.96], [5.211, 2.062, 15.758], [4.55, 7.499, 16.263], [6.735, 8.944, 21.954], [0.495, 7.865, 17.242], [10.191, 9.665, 17.024], [5.61, 7.12, 20.258], [2.759, 0.358, 19.461], [6.739, 1.95, 21.958], [2.923, 5.685, 17.195], [3.081, 6.641, 15.288], [1.487, 5.438, 21.96], [2.737, 1.938, 23.546], [6.691, 7.195, 23.913], [6.411, 8.941, 19.862], [4.111, 3.588, 16.387], [7.986, 8.94, 23.538], [4.207, 8.936, 22.152], [0.073, 0.192, 22.438], [7.987, 1.94, 23.542], [0.25, 0.372, 20.342], [7.987, 5.441, 23.545], [2.736, 5.436, 23.547], [0.072, 7.191, 22.439], [3.88, 7.188, 23.97], [3.657, -0.023, 17.61], [3.885, 3.686, 23.972], [10.022, 1.885, 15.81], [5.321, 7.188, 22.442], [8.161, 8.942, 19.19], [4.209, 5.438, 22.159], [8.565, 2.581, 17.195], [1.439, 7.188, 23.915], [0.076, 3.691, 22.442], [5.426, 3.636, 20.358], [2.046, 8.949, 19.906], [9.132, 0.188, 23.963], [9.458, 8.942, 22.146], [7.111, 2.464, 15.9], [3.88, 0.183, 23.965], [1.489, 1.948, 21.959], [0.289, 8.506, 19.314], [0.433, 3.668, 20.38], [5.02, 8.995, 18.394], [4.23, 7.086, 18.303], [5.326, 3.69, 22.446], [1.318, 7.345, 15.502], [6.24, 1.984, 19.501], [0.213, 1.832, 18.183], [4.212, 1.94, 22.158], [1.485, 8.939, 21.956], [9.135, 3.689, 23.966], [5.321, 0.188, 22.44], [9.207, 6.999, 16.974], [9.559, -0.264, 18.775], [1.442, 3.691, 23.92], [5.612, 5.715, 18.111], [9.46, 5.441, 22.156], [2.925, 0.305, 12.99], [2.622, 3.585, 18.834], [7.072, 5.825, 15.384], [6.508, 1.634, 12.608], [5.24, 8.931, 15.085], [0.39, 5.176, 12.508], [2.819, 7.075, 19.847], [6.273, 4.156, 12.439], [2.656, 3.195, 11.838], [7.329, 3.49, 18.701], [1.623, 5.267, 19.861], [4.302, 3.828, 12.757], [8.446, 5.872, 19.298], [9.752, 9.554, 13.882]]}, "run_times": ["melt and quench of 2 cells with the learned potential PET-MAD, 64 runs (158 atoms): 4,064 to 5,571 s each on 4 vCPUs (AMD EPYC).", "r²SCAN relaxation, 126 runs (158 atoms): 115 to 1,168 s each on 16 vCPUs (AMD EPYC, Intel Xeon).", "HSE06 single point, 4 runs (158 atoms): 514 to 966 s each on 16 vCPUs (AMD EPYC, Intel Xeon)."]}